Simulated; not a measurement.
{"formula": "Sr2AlNbO6", "space_group": "Fm-3m", "property": "band gap under pressure", "method": {"name": "r²SCAN, from cells of slightly less and more volume with the shape and atoms relaxed, at 0 K", "program": "dft", "known_error": "In our tests of r²SCAN on nine mostly stiff crystals without moments, the gap's dE/d ln V was on average 1.0 eV from the measured one and its dE/dP 7 meV per GPa, though a soft crystal's error per GPa can be many times that."}, "notes": ["The remaining notes are on the crystal's structure and ground state.", "In a wide-gap oxide of Ti, V, Nb, Ta, Mo or W, the gap in r²SCAN is typically 0 to 15% below the measured edge of absorption, by our tests."], "structure": {"cell": {"a": 7.787}, "sites": [["Sr", "8c", 0.25, 0.25, 0.25], ["Al", "4a", 0, 0, 0], ["Nb", "4b", 0.5, 0.5, 0.5], ["O", "24e", 0.2455, 0, 0]], "relaxed_in": "r²SCAN", "starting_structure": "a calculated one from the Alexandria database"}, "values": {"gap_slope_with_pressure_meV_per_GPa": 10.3, "gap_slope_with_log_volume_eV": -1.91, "least_direct_gap_slope_with_log_volume_eV": -1.91, "hydrostatic_bulk_modulus_GPa": 185}, "ground_state": {"method": "r²SCAN", "program": "dft", "energy_above_hull_meV_per_atom": 0, "band_gap_eV": 3.5, "magnetic_order": "none"}, "notes_on_the_results": {"notes": ["With 2% less and more volume (steps of 0.02 in ln V), and the shape and atoms relaxed, the pressure changes by +3.86 and −3.54 GPa, which is a bulk modulus of 185 GPa.", "The r²SCAN gap changes by +38 meV when squeezed and by −38 meV when stretched, so dE/d ln V is −1.91 eV and dE/dP is 10.3 meV per GPa.", "The gap stays direct, so the least direct gap has nearly the same slope.", "The remaining notes are on the crystal's structure and ground state.", "The crystal's relaxation began in space group I4/m with 10 atoms in the primitive cell, and ended within 0.03 Å of the higher symmetry of space group Fm-3m."]}, "run_times": {"this_property": ["r²SCAN relaxation in a fixed cell, 5 runs (10 atoms, 7×7×7 k-mesh): from 6 s (2 steps) to 10 s (3 steps) on 16 vCPUs (AMD EPYC), summing to 40 s.", "r²SCAN single point with band energies, 3 runs (10 atoms): from 9 s (75 k-points, bands at 44 k-points) to 11 s (4×4×4 k-mesh, bands at 35 k-points) on 4 vCPUs (AMD EPYC), summing to 30 s.", "Together these used 13 vCPU-minutes."]}}